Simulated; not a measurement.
{"film": "organosilicate glass (SiCOH) with one methyl group to three Si", "gas": "CH₃OH", "bond": "Si–O", "reaction": "Si–O + CH₃OH → Si–OCH₃ + H–O", "method": "Plane-wave PAW DFT in VASP 6.6.1, at Γ, in fixed periodic cells with one molecule and no spin. The learned potential PET-MAD, with D3(BJ), proposed paths from each bond's roomiest sides, chose the bonds that DFT repeats, and chose the optimiser's steps. r²SCAN+rVV10 converged every minimum and saddle on its own forces at 400 eV, and relaxed down both sides of each saddle. Vibrations, and the energies that an outcome or a doubt quotes, are also at those settings. The other energies are single points at those structures, at 600 eV and with harder PAW datasets for most non-metals, in r²SCAN+rVV10, r²SCAN, rev-vdW-DF2 and PBE0-D3(BJ), of which the last three may prefer other structures. The top and the products were also tried as a triplet and with opposed spins, in r²SCAN+rVV10.", "cells": "The film is modelled by 5 periodic cells, with no surface, which were chosen from 12 for a low energy and a wide gap. Each was built from chosen groups, with no dangling bond, by Wooten, Winer and Weaire's bond switching on our own rough springs, at a chosen 1.72 g/cm³, so its chemistry is assumed, and a deposited film has more defects. The learned potential PET-MAD-S 1.6 then relaxed each, with or without a brief anneal, and kept whichever of 60 or more local disturbances lowered it, and r²SCAN+rVV10 relaxed it to zero stress. This record uses 3 of them, with their atoms relaxed again in VASP.", "atoms_in_a_cell": {"Si": 30, "C": 10, "O": 55, "H": 30}, "check_against_measurements": "These reactions missed our check against the literature, which is thin, and covers only H₂O and H₂ at Si–O, Ge–O, Si–Si and Si–N. With zero-point energies, r²SCAN+rVV10's lowest energies of reaction were 0.5 to 1.6 eV under four measured enthalpies, in silica, a sodium silicate and amorphous silicon, with one sign right. That mean error of 1.1 eV, or 530% of their size, misses both our first mark of 35% and the looser 0.3 eV that replaced it. Looking afterwards, we found each measured value between our lowest and typical ones, so these quickly made cells' most strained bonds are probably weaker than those that such measurements see. Only two of three measured orders were right, as H₂ came out harder to free from silicon than from its nitride. Two barriers met their mark of 25% on average, which says little: H₂'s release from silicon was 36% too high, and SiO₂'s typical barrier for H₂O matched a value that a model only extrapolates from the growth of cracks.", "known_errors": "In 14 such reactions of small molecules, all four functionals put the top too low against CCSD(T), by 0.16 to 0.23 eV on average (12 to 18%). So their agreement doesn't bound the error, and a rate may be 10³ to 10⁴ times too high at 25 °C, though tunnelling would raise the true one. Their energies of reaction were 0.03 to 0.05 eV off (4 to 8%). At 26 bonds in films, none of them a sulphide or selenide, our second DFT code agreed in r²SCAN+rVV10 to about 0.01 eV (1 to 2%). So did a 2×2×2 mesh, but for In₂O₃ and silicon's Si–Si, where it was 0.05 to 0.08 eV higher (3 to 13%). The search can miss the molecule's lowest pose near a bond, which leaves a barrier too low. The rest is by the learned potential. In a cell twice as wide, tops moved by 0.05 eV on average (3%) and products by 0.08 eV (13%), mostly down. The choice of random bonds leaves a typical value unsure by about 0.2 eV (11% of a top, and 27% of an energy of reaction), and a lowest value depends on these cells' few most strained bonds. In eight cases of silicon's compounds with no metal, a search with twice the effort moved no lowest or median top or energy of reaction by over 0.07 eV (7% of their mean size).", "definitions": "The molecule H–Y splits across one of the film's bonds M–X, to give M–Y and X–H. Here M is Si, X is O, and Y is the molecule's O. Energies over the free gas include the strain of making room in a cell of fixed volume, which a surface would spare, and which can outweigh the bonds' own energies in a dense film or for a large molecule. The molecule reacts alone, inside the film. A second molecule, a surface, a charge or a radical can lower the barrier greatly. Other reactions, as where H goes to an atom that isn't bonded to M, weren't searched, and may be easier or end lower. These products too may lie lower once they have moved further apart. The top is the path's highest saddle, and the barrier counts from the lowest minimum found before it, which is usually the intact molecule near the bond or bound to M. Its way through the film to that minimum isn't included, and may be the slower step. The potential also proposed other forms of the molecule and of the products near the path's two ends, and the ways between those and the path weren't followed. The energy of reaction is that of the products' lowest form found. Where the film relaxed lower once the gas was taken away, energies count from that. Rates are for one bond, by harmonic transition-state theory, with no tunnelling or back reaction. Only the molecule, M, X and X's own H vibrate, none more softly than 60 cm⁻¹. A prefactor goes with the barrier as given, and so holds the zero-point term. The rate at 1 bar is the rate once there times the chance that a molecule is there, in equilibrium with an ideal gas, and free energies have each gas at 1 bar. The film needn't last at these temperatures.", "search": "The cells have 330 such bonds. The potential searched 24 at random, and 24 more whose tops or products were their cell's lowest in a quicker look at the rest. At the random ones it found a saddle at 24. Those counts aren't DFT's. At each bond with a barrier the potential then tried eight more poses of the intact molecule, and any in which the film had moved far or settled was passed over. DFT relaxed the lowest if it looked likely to add at least 0.08 eV and a tenth to the barrier, beyond any lasting change of the film at the path's start. ", "summary_eV": {"the lowest top over the free gas": {"r²SCAN+rVV10": 0.25, "r²SCAN": 0.57, "rev-vdW-DF2": 0.28, "PBE0-D3(BJ)": 0.33}, "the barrier at the bond with the lowest top": {"r²SCAN+rVV10": 0.85, "r²SCAN": 0.9, "rev-vdW-DF2": 0.86, "PBE0-D3(BJ)": 0.91}, "the lowest energy of reaction": {"r²SCAN+rVV10": -0.8, "r²SCAN": -0.55, "rev-vdW-DF2": -0.77, "PBE0-D3(BJ)": -0.78}, "a typical top over the free gas": {"r²SCAN+rVV10": 1.44, "r²SCAN": 1.78, "rev-vdW-DF2": 1.39, "PBE0-D3(BJ)": 1.57, "note": "It's over 3 bonds."}, "a typical barrier": {"r²SCAN+rVV10": 1.89, "r²SCAN": 1.91, "rev-vdW-DF2": 1.74, "PBE0-D3(BJ)": 1.93, "note": "It's over 3 bonds."}, "a typical energy of reaction": {"r²SCAN+rVV10": 0.35, "r²SCAN": 0.7, "rev-vdW-DF2": 0.37, "PBE0-D3(BJ)": 0.45, "note": "It's over 3 bonds."}}, "methods_agree_on": {"the sign of the lowest energy of reaction": true, "the sign of a typical energy of reaction": true, "the order of the bonds' tops": true, "the order of their energies of reaction": true}, "bonds": [{"cell": 1, "atoms_M_and_X": [11, 57], "chosen_for": "being typical", "outcome": "The path has 2 saddles. The barrier counts from another minimum of the molecule's, which lies 0.39 eV under the path's start.", "over_the_free_gas_and_the_bare_film_eV": {"before the top": {"r²SCAN+rVV10": -0.45, "r²SCAN": -0.13, "rev-vdW-DF2": -0.38, "PBE0-D3(BJ)": -0.37}, "top": {"r²SCAN+rVV10": 1.47, "r²SCAN": 1.82, "rev-vdW-DF2": 1.44, "PBE0-D3(BJ)": 1.6}, "products": {"r²SCAN+rVV10": 0.69, "r²SCAN": 1.07, "rev-vdW-DF2": 0.68, "PBE0-D3(BJ)": 0.81}}, "barrier_eV": {"r²SCAN+rVV10": 1.92, "r²SCAN": 1.95, "rev-vdW-DF2": 1.82, "PBE0-D3(BJ)": 1.97}, "r²SCAN+rVV10": {"zero-point_energies_to_add_eV": {"before the top": 0.04, "top": -0.03, "products": 0.08}, "top's_imaginary_wavenumber_with_the_rest_of_the_film_held_per_cm": 852, "each_step's_start,_saddle_and_end_over_the_path's_start,_at_the_search's_settings,_eV": [[0.0, 1.46, 1.31], [1.31, 1.41, 0.75]], "bare_film": {"M's_neighbours_Å": "O 1.62, O 1.62, O 1.62, O 1.62", "X's_neighbours_Å": "Si 1.62, Si 1.62", "angles_at_X_from_M_degrees": [136], "distances_Å": {"M–X": 1.62}, "Bader_charges": {"M": 3.27, "X": -1.63}, "gap_at_Γ_eV": {"r²SCAN+rVV10": 6.2, "PBE0-D3(BJ)": 8.0}}, "before the top": {"distances_Å": {"M–X": 1.62, "M–Y": 6.3, "Y–H": 0.97, "X–H": 6.69}, "Bader_charges": {"M": 3.26, "X": -1.63, "Y": -1.18, "H": 0.62}, "Y's_neighbours_Å": "H 0.97, C 1.42", "gap_at_Γ_eV": {"r²SCAN+rVV10": 5.16, "PBE0-D3(BJ)": 7.12}}, "top": {"distances_Å": {"M–X": 1.83, "M–Y": 1.79, "Y–H": 1.26, "X–H": 1.17}, "Bader_charges": {"M": 3.26, "X": -1.54, "Y": -1.34, "H": 0.65}, "gap_at_Γ_eV": {"r²SCAN+rVV10": 5.68, "PBE0-D3(BJ)": 7.62}}, "products": {"distances_Å": {"M–X": 3.64, "M–Y": 1.62, "Y–H": 1.49, "X–H": 0.99}, "Bader_charges": {"M": 3.25, "X": -1.52, "Y": -1.4, "H": 0.69}, "Y's_neighbours_Å": "C 1.43, Si 1.62", "gap_at_Γ_eV": {"r²SCAN+rVV10": 6.05, "PBE0-D3(BJ)": 7.89}}, "atoms_about_M_at_the_top_Å": "Si(M) 0.00 0.00 0.00; O -1.31 -0.87 -0.45; O 1.16 0.27 -1.17; O -0.64 1.55 -0.04; O(Y) 0.89 -1.46 0.51; O(X) 0.04 0.00 1.83; H(H) 0.51 -1.05 1.64; H 0.52 -2.24 -1.37; C 1.08 -2.50 -0.47; Si -0.83 2.56 -1.29; Si -1.01 0.26 3.09; H 2.15 -2.57 -0.70; H 0.71 -3.44 -0.09; H 2.05 0.17 3.00; O -1.91 1.54 2.75; O -1.95 -1.03 3.18; H 2.94 -1.35 2.78; O -0.19 0.43 4.46; H 2.88 -3.47 1.17", "rates": {"25 °C": {"log10_prefactor_per_s": 12.1, "log10_rate_once_there_per_s": -20.4, "log10_rate_at_1_bar_per_s": -21.2, "its_range_over_the_methods": [-27.1, -20.7], "free_energy_of_reaction_eV": 1.3}, "400 °C": {"log10_prefactor_per_s": 11.1, "log10_rate_once_there_per_s": -3.2, "log10_rate_at_1_bar_per_s": -7.6, "its_range_over_the_methods": [-10.2, -7.3], "free_energy_of_reaction_eV": 1.96}, "900 °C": {"log10_prefactor_per_s": 10.9, "log10_rate_once_there_per_s": 2.6, "log10_rate_at_1_bar_per_s": -2.7, "its_range_over_the_methods": [-4.2, -2.6], "free_energy_of_reaction_eV": 2.81}}}}, {"cell": 1, "atoms_M_and_X": [16, 77], "chosen_for": "low products", "outcome": "The path has one saddle. The barrier counts from another minimum of the molecule's, which lies 0.52 eV under the path's start.", "over_the_free_gas_and_the_bare_film_eV": {"before the top": {"r²SCAN+rVV10": -0.24, "r²SCAN": 0.12, "rev-vdW-DF2": -0.09, "PBE0-D3(BJ)": -0.1}, "top": {"r²SCAN+rVV10": 0.96, "r²SCAN": 1.27, "rev-vdW-DF2": 0.89, "PBE0-D3(BJ)": 1.05}, "products": {"r²SCAN+rVV10": -0.8, "r²SCAN": -0.55, "rev-vdW-DF2": -0.77, "PBE0-D3(BJ)": -0.78}}, "barrier_eV": {"r²SCAN+rVV10": 1.19, "r²SCAN": 1.15, "rev-vdW-DF2": 0.97, "PBE0-D3(BJ)": 1.15}, "r²SCAN+rVV10": {"zero-point_energies_to_add_eV": {"before the top": 0.09, "top": -0.01, "products": 0.05}, "top's_imaginary_wavenumber_with_the_rest_of_the_film_held_per_cm": 210, "bare_film": {"M's_neighbours_Å": "O 1.63, O 1.63, O 1.65, C 1.83", "X's_neighbours_Å": "Si 1.63, Si 1.63", "angles_at_X_from_M_degrees": [151], "distances_Å": {"M–X": 1.63}, "Bader_charges": {"M": 3.15, "X": -1.65}, "gap_at_Γ_eV": {"r²SCAN+rVV10": 6.2, "PBE0-D3(BJ)": 8.0}}, "before the top": {"distances_Å": {"M–X": 1.65, "M–Y": 3.48, "Y–H": 0.97, "X–H": 1.93}, "Bader_charges": {"M": 3.14, "X": -1.65, "Y": -1.2, "H": 0.63}, "Y's_neighbours_Å": "H 0.97, C 1.42", "gap_at_Γ_eV": {"r²SCAN+rVV10": 5.23, "PBE0-D3(BJ)": 7.14}}, "top": {"distances_Å": {"M–X": 2.03, "M–Y": 1.82, "Y–H": 1.06, "X–H": 1.42}, "Bader_charges": {"M": 3.16, "X": -1.57, "Y": -1.33, "H": 0.66}, "gap_at_Γ_eV": {"r²SCAN+rVV10": 5.59, "PBE0-D3(BJ)": 7.38}}, "products": {"distances_Å": {"M–X": 3.83, "M–Y": 1.65, "Y–H": 1.78, "X–H": 0.98}, "Bader_charges": {"M": 3.15, "X": -1.49, "Y": -1.39, "H": 0.67}, "Y's_neighbours_Å": "C 1.44, Si 1.65", "gap_at_Γ_eV": {"r²SCAN+rVV10": 5.93, "PBE0-D3(BJ)": 7.81}}, "atoms_about_M_at_the_top_Å": "Si(M) 0.00 0.00 0.00; O 1.37 -0.46 0.77; O -1.39 -0.12 0.88; O(Y) 0.12 -0.06 -1.82; C 0.18 1.87 0.05; O(X) -0.34 -1.89 -0.65; H(H) -0.01 -1.10 -1.79; H 0.14 2.19 1.10; H -0.65 2.37 -0.47; H 1.12 2.23 -0.37; C 1.21 0.51 -2.59; H 2.14 0.46 -2.02; H 0.96 1.55 -2.82; Si -0.07 -3.48 -0.58; H 1.30 -0.07 -3.50; O 0.86 -3.81 0.73; O 0.83 -3.95 -1.89; C -1.53 -4.60 -0.56", "rates": {"25 °C": {"log10_prefactor_per_s": 14.5, "log10_rate_once_there_per_s": -5.7, "log10_rate_at_1_bar_per_s": -12.2, "its_range_over_the_methods": [-17.5, -11.0], "free_energy_of_reaction_eV": -0.25}, "400 °C": {"log10_prefactor_per_s": 13.7, "log10_rate_once_there_per_s": 4.8, "log10_rate_at_1_bar_per_s": -3.1, "its_range_over_the_methods": [-5.5, -2.6], "free_energy_of_reaction_eV": 0.38}, "900 °C": {"log10_prefactor_per_s": 13.5, "log10_rate_once_there_per_s": 8.3, "log10_rate_at_1_bar_per_s": 0.2, "its_range_over_the_methods": [-1.2, 0.5], "free_energy_of_reaction_eV": 1.16}}}}, {"cell": 1, "atoms_M_and_X": [29, 54], "chosen_for": "being typical", "outcome": "The path has one saddle. The products' lowest form is 0.59 eV under the path's own end. M and X are still bonded at the path's end, so any barrier to their parting isn't included.", "over_the_free_gas_and_the_bare_film_eV": {"before the top": {"r²SCAN+rVV10": -0.41, "r²SCAN": -0.05, "rev-vdW-DF2": -0.28, "PBE0-D3(BJ)": -0.28}, "top": {"r²SCAN+rVV10": 1.67, "r²SCAN": 2.02, "rev-vdW-DF2": 1.54, "PBE0-D3(BJ)": 1.81}, "products": {"r²SCAN+rVV10": 0.18, "r²SCAN": 0.52, "rev-vdW-DF2": 0.22, "PBE0-D3(BJ)": 0.3}}, "barrier_eV": {"r²SCAN+rVV10": 2.08, "r²SCAN": 2.07, "rev-vdW-DF2": 1.82, "PBE0-D3(BJ)": 2.09}, "r²SCAN+rVV10": {"zero-point_energies_to_add_eV": {"before the top": 0.07, "top": -0.04, "products": 0.07}, "top's_imaginary_wavenumber_with_the_rest_of_the_film_held_per_cm": 611, "bare_film": {"M's_neighbours_Å": "O 1.60, O 1.62, O 1.62, O 1.62", "X's_neighbours_Å": "Si 1.60, Si 1.62", "angles_at_X_from_M_degrees": [147], "distances_Å": {"M–X": 1.6}, "Bader_charges": {"M": 3.27, "X": -1.64}, "gap_at_Γ_eV": {"r²SCAN+rVV10": 6.2, "PBE0-D3(BJ)": 8.0}}, "before the top": {"distances_Å": {"M–X": 1.6, "M–Y": 3.57, "Y–H": 0.97, "X–H": 2.56}, "Bader_charges": {"M": 3.27, "X": -1.64, "Y": -1.19, "H": 0.62}, "Y's_neighbours_Å": "H 0.97, C 1.42", "gap_at_Γ_eV": {"r²SCAN+rVV10": 5.23, "PBE0-D3(BJ)": 7.15}}, "top": {"distances_Å": {"M–X": 1.91, "M–Y": 1.79, "Y–H": 1.26, "X–H": 1.15}, "Bader_charges": {"M": 3.26, "X": -1.54, "Y": -1.34, "H": 0.64}, "gap_at_Γ_eV": {"r²SCAN+rVV10": 5.88, "PBE0-D3(BJ)": 7.79}}, "products": {"distances_Å": {"M–X": 3.68, "M–Y": 1.62, "Y–H": 2.35, "X–H": 0.97}, "Bader_charges": {"M": 3.26, "X": -1.45, "Y": -1.38, "H": 0.64}, "Y's_neighbours_Å": "C 1.43, Si 1.62", "gap_at_Γ_eV": {"r²SCAN+rVV10": 5.76, "PBE0-D3(BJ)": 7.68}}, "atoms_about_M_at_the_top_Å": "Si(M) 0.00 0.00 0.00; O -1.35 -0.70 -0.59; O -0.44 1.48 0.58; O 0.87 0.52 -1.33; O(Y) 0.13 -0.54 1.70; O(X) 1.12 -1.54 0.06; H(H) 1.04 -1.22 1.16; Si -2.07 -0.35 -2.01; C 0.03 0.20 2.90; H -0.82 0.89 2.86; H 0.94 0.78 3.07; Si 1.05 -3.18 0.29; H -1.13 -3.18 1.39; H -0.11 -0.50 3.72; O 3.02 -0.98 2.01; C -0.63 -3.81 0.64; O 2.06 -3.37 1.58; O 1.63 -3.91 -1.03; Si 3.18 -2.54 2.41", "rates": {"25 °C": {"log10_prefactor_per_s": 13.7, "log10_rate_once_there_per_s": -21.4, "log10_rate_at_1_bar_per_s": -24.1, "its_range_over_the_methods": [-30.0, -21.9], "free_energy_of_reaction_eV": 0.79}, "400 °C": {"log10_prefactor_per_s": 12.7, "log10_rate_once_there_per_s": -2.8, "log10_rate_at_1_bar_per_s": -8.6, "its_range_over_the_methods": [-11.2, -7.6], "free_energy_of_reaction_eV": 1.47}, "900 °C": {"log10_prefactor_per_s": 12.4, "log10_rate_once_there_per_s": 3.5, "log10_rate_at_1_bar_per_s": -3.1, "its_range_over_the_methods": [-4.6, -2.6], "free_energy_of_reaction_eV": 2.32}}}}, {"cell": 2, "atoms_M_and_X": [8, 52], "chosen_for": "being typical", "outcome": "The path has one saddle.", "over_the_free_gas_and_the_bare_film_eV": {"before the top": {"r²SCAN+rVV10": -0.48, "r²SCAN": -0.21, "rev-vdW-DF2": -0.39, "PBE0-D3(BJ)": -0.43}, "top": {"r²SCAN+rVV10": 1.18, "r²SCAN": 1.49, "rev-vdW-DF2": 1.19, "PBE0-D3(BJ)": 1.28}, "products": {"r²SCAN+rVV10": 0.19, "r²SCAN": 0.51, "rev-vdW-DF2": 0.2, "PBE0-D3(BJ)": 0.25}}, "barrier_eV": {"r²SCAN+rVV10": 1.66, "r²SCAN": 1.7, "rev-vdW-DF2": 1.58, "PBE0-D3(BJ)": 1.71}, "r²SCAN+rVV10": {"zero-point_energies_to_add_eV": {"before the top": 0.04, "top": -0.06, "products": 0.05}, "top's_imaginary_wavenumber_with_the_rest_of_the_film_held_per_cm": 824, "bare_film": {"M's_neighbours_Å": "O 1.62, O 1.63, O 1.64, C 1.83", "X's_neighbours_Å": "Si 1.62, Si 1.64", "angles_at_X_from_M_degrees": [132], "distances_Å": {"M–X": 1.64}, "Bader_charges": {"M": 3.15, "X": -1.64}, "gap_at_Γ_eV": {"r²SCAN+rVV10": 6.16, "PBE0-D3(BJ)": 7.95}}, "before the top": {"distances_Å": {"M–X": 1.64, "M–Y": 5.06, "Y–H": 0.97, "X–H": 4.58}, "Bader_charges": {"M": 3.16, "X": -1.64, "Y": -1.17, "H": 0.6}, "Y's_neighbours_Å": "H 0.97, C 1.43", "gap_at_Γ_eV": {"r²SCAN+rVV10": 5.29, "PBE0-D3(BJ)": 7.28}}, "top": {"distances_Å": {"M–X": 1.95, "M–Y": 1.8, "Y–H": 1.14, "X–H": 1.27}, "Bader_charges": {"M": 3.16, "X": -1.55, "Y": -1.34, "H": 0.66}, "gap_at_Γ_eV": {"r²SCAN+rVV10": 5.52, "PBE0-D3(BJ)": 7.26}}, "products": {"distances_Å": {"M–X": 3.31, "M–Y": 1.64, "Y–H": 1.7, "X–H": 0.98}, "Bader_charges": {"M": 3.14, "X": -1.5, "Y": -1.39, "H": 0.68}, "Y's_neighbours_Å": "C 1.43, Si 1.64", "gap_at_Γ_eV": {"r²SCAN+rVV10": 6.03, "PBE0-D3(BJ)": 7.91}}, "atoms_about_M_at_the_top_Å": "Si(M) 0.00 0.00 0.00; O -1.26 1.02 0.20; O -0.24 -1.37 0.88; O(Y) 0.90 0.24 -1.54; C 1.33 0.79 1.04; O(X) -0.87 -0.97 -1.45; H(H) 0.16 -0.49 -2.02; H 0.93 0.92 2.05; H 1.62 1.77 0.67; H 2.24 0.18 1.14; C 2.22 0.70 -1.84; H 2.95 0.24 -1.17; Si -1.67 -2.36 -1.34; H 2.25 1.79 -1.74; O -2.95 -2.24 -0.37; O -0.73 -3.60 -0.85; H 2.45 0.43 -2.87; H 1.80 -2.72 -2.08; O -2.21 -2.72 -2.82", "rates": {"25 °C": {"log10_prefactor_per_s": 13.1, "log10_rate_once_there_per_s": -14.9, "log10_rate_at_1_bar_per_s": -15.4, "its_range_over_the_methods": [-20.4, -15.3], "free_energy_of_reaction_eV": 0.76}, "400 °C": {"log10_prefactor_per_s": 12.1, "log10_rate_once_there_per_s": -0.3, "log10_rate_at_1_bar_per_s": -4.3, "its_range_over_the_methods": [-6.7, -4.3], "free_energy_of_reaction_eV": 1.4}, "900 °C": {"log10_prefactor_per_s": 11.8, "log10_rate_once_there_per_s": 4.7, "log10_rate_at_1_bar_per_s": -0.4, "its_range_over_the_methods": [-1.7, -0.4], "free_energy_of_reaction_eV": 2.19}}}}, {"cell": 3, "atoms_M_and_X": [14, 44], "chosen_for": "a low top", "outcome": "The path has one saddle. The barrier counts from another minimum of the molecule's, which lies 0.30 eV under the path's start.", "over_the_free_gas_and_the_bare_film_eV": {"before the top": {"r²SCAN+rVV10": -0.59, "r²SCAN": -0.33, "rev-vdW-DF2": -0.58, "PBE0-D3(BJ)": -0.58}, "top": {"r²SCAN+rVV10": 0.25, "r²SCAN": 0.57, "rev-vdW-DF2": 0.28, "PBE0-D3(BJ)": 0.33}, "products": {"r²SCAN+rVV10": -0.35, "r²SCAN": -0.05, "rev-vdW-DF2": -0.24, "PBE0-D3(BJ)": -0.3}}, "barrier_eV": {"r²SCAN+rVV10": 0.85, "r²SCAN": 0.9, "rev-vdW-DF2": 0.86, "PBE0-D3(BJ)": 0.91}, "r²SCAN+rVV10": {"zero-point_energies_to_add_eV": {"before the top": 0.04, "top": -0.05, "products": 0.06}, "top's_imaginary_wavenumber_with_the_rest_of_the_film_held_per_cm": 794, "bare_film": {"M's_neighbours_Å": "O 1.62, O 1.62, O 1.63, O 1.63", "X's_neighbours_Å": "Si 1.63, Si 1.64", "angles_at_X_from_M_degrees": [126], "distances_Å": {"M–X": 1.63}, "Bader_charges": {"M": 3.26, "X": -1.63}, "gap_at_Γ_eV": {"r²SCAN+rVV10": 6.27, "PBE0-D3(BJ)": 8.08}}, "before the top": {"distances_Å": {"M–X": 1.63, "M–Y": 5.62, "Y–H": 0.97, "X–H": 5.92}, "Bader_charges": {"M": 3.26, "X": -1.63, "Y": -1.2, "H": 0.63}, "Y's_neighbours_Å": "H 0.97, C 1.43", "gap_at_Γ_eV": {"r²SCAN+rVV10": 5.01, "PBE0-D3(BJ)": 7.01}}, "top": {"distances_Å": {"M–X": 1.99, "M–Y": 1.75, "Y–H": 1.14, "X–H": 1.28}, "Bader_charges": {"M": 3.26, "X": -1.54, "Y": -1.35, "H": 0.66}, "gap_at_Γ_eV": {"r²SCAN+rVV10": 6.2, "PBE0-D3(BJ)": 8.1}}, "products": {"distances_Å": {"M–X": 2.73, "M–Y": 1.64, "Y–H": 1.64, "X–H": 0.98}, "Bader_charges": {"M": 3.25, "X": -1.51, "Y": -1.39, "H": 0.68}, "Y's_neighbours_Å": "C 1.44, Si 1.64", "gap_at_Γ_eV": {"r²SCAN+rVV10": 6.27, "PBE0-D3(BJ)": 8.1}}, "atoms_about_M_at_the_top_Å": "Si(M) 0.00 0.00 0.00; O -0.54 1.49 0.40; O -0.98 -1.17 0.62; O 1.33 -0.10 0.98; O(Y) 0.97 -0.40 -1.40; O(X) -1.12 0.11 -1.65; H(H) 0.02 -0.32 -2.03; C 2.16 -1.21 -1.50; H 2.14 -1.98 -0.73; Si -1.83 1.39 -2.38; H 3.03 -0.56 -1.36; H 2.16 -1.66 -2.49; O -0.84 2.66 -2.47; O -3.19 1.78 -1.58; O -2.21 0.89 -3.88; H 0.86 -0.43 -4.49", "rates": {"25 °C": {"log10_prefactor_per_s": 12.8, "log10_rate_once_there_per_s": -1.5, "log10_rate_at_1_bar_per_s": -1.5, "its_range_over_the_methods": [-4.8, -1.5], "free_energy_of_reaction_eV": 0.22}, "400 °C": {"log10_prefactor_per_s": 11.8, "log10_rate_once_there_per_s": 5.5, "log10_rate_at_1_bar_per_s": 2.7, "its_range_over_the_methods": [0.3, 2.7], "free_energy_of_reaction_eV": 0.87}, "900 °C": {"log10_prefactor_per_s": 11.5, "log10_rate_once_there_per_s": 7.9, "log10_rate_at_1_bar_per_s": 3.7, "its_range_over_the_methods": [2.3, 3.7], "free_energy_of_reaction_eV": 1.68}}}}, {"cell": 3, "atoms_M_and_X": [14, 84], "chosen_for": "a low top", "outcome": "The path has one saddle. The barrier counts from another minimum of the molecule's, which lies 0.10 eV under the path's start.", "over_the_free_gas_and_the_bare_film_eV": {"before the top": {"r²SCAN+rVV10": -0.59, "r²SCAN": -0.33, "rev-vdW-DF2": -0.58, "PBE0-D3(BJ)": -0.58}, "top": {"r²SCAN+rVV10": 0.41, "r²SCAN": 0.75, "rev-vdW-DF2": 0.54, "PBE0-D3(BJ)": 0.49}, "products": {"r²SCAN+rVV10": -0.34, "r²SCAN": -0.02, "rev-vdW-DF2": -0.2, "PBE0-D3(BJ)": -0.27}}, "barrier_eV": {"r²SCAN+rVV10": 1.0, "r²SCAN": 1.08, "rev-vdW-DF2": 1.12, "PBE0-D3(BJ)": 1.07}, "r²SCAN+rVV10": {"zero-point_energies_to_add_eV": {"before the top": 0.04, "top": -0.04, "products": 0.07}, "top's_imaginary_wavenumber_with_the_rest_of_the_film_held_per_cm": 857, "bare_film": {"M's_neighbours_Å": "O 1.62, O 1.62, O 1.63, O 1.63", "X's_neighbours_Å": "Si 1.62, Si 1.65", "angles_at_X_from_M_degrees": [122], "distances_Å": {"M–X": 1.62}, "Bader_charges": {"M": 3.26, "X": -1.63}, "gap_at_Γ_eV": {"r²SCAN+rVV10": 6.27, "PBE0-D3(BJ)": 8.08}}, "before the top": {"distances_Å": {"M–X": 1.62, "M–Y": 5.58, "Y–H": 0.97, "X–H": 5.22}, "Bader_charges": {"M": 3.26, "X": -1.63, "Y": -1.2, "H": 0.63}, "Y's_neighbours_Å": "H 0.97, C 1.43", "gap_at_Γ_eV": {"r²SCAN+rVV10": 5.01, "PBE0-D3(BJ)": 7.02}}, "top": {"distances_Å": {"M–X": 1.87, "M–Y": 1.75, "Y–H": 1.16, "X–H": 1.24}, "Bader_charges": {"M": 3.26, "X": -1.55, "Y": -1.36, "H": 0.66}, "gap_at_Γ_eV": {"r²SCAN+rVV10": 6.18, "PBE0-D3(BJ)": 8.08}}, "products": {"distances_Å": {"M–X": 3.39, "M–Y": 1.62, "Y–H": 1.66, "X–H": 0.98}, "Bader_charges": {"M": 3.25, "X": -1.5, "Y": -1.41, "H": 0.67}, "Y's_neighbours_Å": "C 1.44, Si 1.62", "gap_at_Γ_eV": {"r²SCAN+rVV10": 6.18, "PBE0-D3(BJ)": 8.08}}, "atoms_about_M_at_the_top_Å": "Si(M) 0.00 0.00 0.00; O -0.79 -1.22 0.76; O -0.40 1.48 0.60; O -0.93 0.12 -1.41; O(Y) 1.39 -0.52 -0.93; O(X) 1.49 -0.03 1.13; H(H) 1.99 -0.39 0.05; C 1.68 -0.56 -2.32; Si -1.36 -2.64 0.24; H 1.54 0.44 -2.75; Si 1.63 -0.39 2.71; H 1.02 -1.28 -2.80; O 0.20 -0.05 3.39; H 2.91 1.85 -0.15; H 2.72 -0.88 -2.43; H 1.23 -2.74 2.38; C 1.99 -2.18 2.93; O 2.79 0.57 3.33", "rates": {"25 °C": {"log10_prefactor_per_s": 12.6, "log10_rate_once_there_per_s": -4.4, "log10_rate_at_1_bar_per_s": -4.4, "its_range_over_the_methods": [-8.1, -4.4], "free_energy_of_reaction_eV": 0.25}, "400 °C": {"log10_prefactor_per_s": 11.7, "log10_rate_once_there_per_s": 4.2, "log10_rate_at_1_bar_per_s": 1.4, "its_range_over_the_methods": [-1.2, 1.4], "free_energy_of_reaction_eV": 0.9}, "900 °C": {"log10_prefactor_per_s": 11.4, "log10_rate_once_there_per_s": 7.1, "log10_rate_at_1_bar_per_s": 2.9, "its_range_over_the_methods": [1.4, 2.9], "free_energy_of_reaction_eV": 1.7}}}, "doubts": ["Some of these results are doubtful; see the notes after them."], "notes_on_the_results": {"doubts": ["The path's stretches weren't all joined by saddles' own descents, so it may have a further hump."]}}], "run_times": ["r²SCAN+rVV10 relaxation of the film alone, in VASP, 3 runs (125 atoms): 247 to 296 s each on 16 vCPUs (AMD EPYC, Intel Xeon).", "a search for the reaction's paths with the learned potential PET-MAD and D3(BJ), 3 runs (131 atoms): 5,579 to 6,476 s each on 8 vCPUs (AMD EPYC).", "r²SCAN+rVV10 search for the saddle and its two sides, in VASP, with the learned potential PET-MAD choosing the steps, 6 runs (131 atoms): 1,666 to 5,256 s each on 16 vCPUs (AMD EPYC, Intel Xeon).", "r²SCAN+rVV10 relaxation of the products, in VASP, with the learned potential PET-MAD choosing the steps, 6 runs (131 atoms): 233 to 588 s each on 16 vCPUs (AMD EPYC, Intel Xeon).", "r²SCAN+rVV10 relaxation of the film once the gas is taken out, in VASP, with the learned potential PET-MAD choosing the steps, 7 runs (125 atoms): 131 to 591 s each on 16 vCPUs (AMD EPYC, Intel Xeon).", "a search for the molecule's other poses with the learned potential PET-MAD and D3(BJ), 6 runs (131 atoms): 80 to 208 s each on 4 vCPUs (AMD EPYC, Intel Xeon).", "single points in r²SCAN+rVV10, then rev-vdW-DF2, then r²SCAN, then PBE0-D3(BJ), in VASP, 22 runs (6 to 131 atoms): 226 to 2,217 s each on 16 vCPUs (AMD EPYC, Intel Xeon).", "r²SCAN+rVV10 vibrations of the reacting atoms, by finite differences, in VASP, 24 runs (125 to 131 atoms): 615 to 3,413 s each on 16 vCPUs (AMD EPYC, Intel Xeon).", "r²SCAN+rVV10 single points with no spin, opposed spins and as a triplet, in VASP, 12 runs (131 atoms): 540 to 1,301 s each on 16 vCPUs (AMD EPYC, Intel Xeon).", "r²SCAN+rVV10 relaxation of the intact molecule, in VASP, with the learned potential PET-MAD choosing the steps (131 atoms): 133 s on 16 vCPUs (AMD EPYC).", "r²SCAN+rVV10 relaxation and vibrations of the free gas, in VASP (6 atoms): 964 s on 16 vCPUs (AMD EPYC)."]}